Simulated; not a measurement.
{"formula": "La2Au6Si3", "space_group": "P-62m", "property": "plasma frequency and Fermi velocity", "method": {"name": "r²SCAN", "program": "The DFT code and BoltzTraP2 26.3.1", "known_error": "In our tests on 28 metals, its plasma frequencies missed the measured ones by 13% in the median and were mostly too high, most of all in the magnets Fe and FeSn, at 1.7 and 2.6 times the measured."}, "notes": ["BoltzTraP2 interpolated the bands from 96 irreducible k-points. The sums over the Fermi surface are at 300 K, without spin–orbit coupling. The plasma frequency is Drude's, unscreened. All electrons are taken to have one mean free path λ, which isn't calculated. Correlations that make electrons heavier are left out."], "values": {"plasma_frequency_eV": 3.53, "rms_fermi_velocity_1e5_m_per_s": 4.97, "resistivity_times_mean_free_path_1e-16_ohm_m2": 20.5, "lowest_plasma_frequency_eV": 2.93, "highest_plasma_frequency_eV": 4.5, "resistivity_times_mean_free_path_along_best_axis_1e-16_ohm_m2": 13.6, "resistivity_times_mean_free_path_along_worst_axis_1e-16_ohm_m2": 27.4}, "structure": {"cell": {"a": 7.692, "c": 4.415}, "sites": [["La", "2c", "1/3", "2/3", 0], ["Au", "3f", 0.2115, 0, 0], ["Au", "3g", 0.6685, 0, 0.5], ["Si", "3g", 0.3464, 0, 0.5]], "relaxed_in": "r²SCAN", "starting_structure": "a calculated one from the Alexandria database"}, "ground_state": {"method": "r²SCAN", "program": "dft", "energy_above_hull_meV_per_atom": 0, "magnetic_order": "none"}, "notes_on_the_results": {"notes": ["The plasma frequency is 2.93 eV in the ab plane and 4.50 along c, with a root mean square of 3.53. On their own k-mesh, these sums have 0.40 states per eV and atom at the Fermi level.", "The resistivity times λ is 27.4 × 10⁻¹⁶ Ω m² in the ab plane and 13.6 along c, with a harmonic mean of 20.5."]}, "run_times": {"this_property": ["r²SCAN single point with band energies (11 atoms, 225 k-points, bands at 42 k-points): 29 s on 4 vCPUs (AMD EPYC).", "r²SCAN single point with band energies, 2 runs (11 atoms, 225 k-points): 16 s (bands at 96 k-points) and 32 s (bands at 320 k-points) on 16 vCPUs (AMD EPYC).", "BoltzTraP2, band interpolation and Boltzmann transport, 2 runs (11 atoms, 7 bands): 4 s (96 irreducible k-points) and 5 s (42 irreducible k-points) on 4 vCPUs (AMD EPYC).", "Together these used 15 vCPU-minutes."]}}